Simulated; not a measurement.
{"series": "Ca on Zn's site in different crystals", "what_changes": "the host, in order of its band gap", "about": "These values are gathered from the members' own records, and the series may have further members that aren't given here. A pair of members is compared in the methods that have both. The methods disagree on it if two put it in opposite orders, each by more than any stated margin, and it's otherwise too close to tell if one is within that margin. Signs are counted likewise. A percentage is null where the mean size is within the margin. Agreement between methods doesn't show that they're right.", "quantities": [{"quantity": "the donor level, at which it stops being positive, in eV below the conduction-band bottom", "methods_and_checks": ["Each member is one guest atom in a supercell at one k-point, corrected for the cell's size, and usually by a larger cell in r²SCAN, which in narrow gaps has four. With VASP its structures were searched for in PBEsol and relaxed in r²SCAN, with rVV10 where that is named. The hybrids HSE06 and DD-RSH-CAM, in our DFT code, start mainly from those and from each other's, and r²SCAN's levels are set against HSE06's band edges, so the three aren't independent. Spin–orbit coupling is left out. Where an element has several sites, members may be on different ones. A value that isn't settled is left out, and the members' own records have further doubts. On 104 measured levels r²SCAN was 14% of the gap off on average, which passed our mark. It missed on 3d metals on a site and in Ge. On 105 measured levels HSE06 was 13% of the gap off on average, which passed our mark. It missed on 3d metals on a site, on interstitials and in Ge. On 98 measured levels DD-RSH-CAM was 16% of the gap off on average, which passed our mark. It missed on 3d metals on a site, on interstitials, in Ge, on single acceptors, on interstitial hydrogen and on 3d metals. The tests of the method as it's run here weren't blind: the calculation, and our rules for which values count, were refined after results on those cases had been seen, though nothing was fitted to them. In earlier blind tests against measurement, all three passed our mark on hydrogen and missed it on single donors, and r²SCAN passed it on 3d metals and missed it on single acceptors. A level in the gap is never negative, so the tally of signs says nothing here."], "members": [{"member": "ZnO (P6_3mc)", "note": "None was found in r²SCAN and HSE06. None is counted, though there may be one, in DD-RSH-CAM."}, {"member": "ZnTe (F-43m)", "note": "None was found in each method."}, {"member": "ZnSe (F-43m)", "note": "None was found in each method."}, {"member": "MgZn7Se8 (F-43m)", "note": "It is (+2/0) in DD-RSH-CAM. None was found in r²SCAN and HSE06.", "DD-RSH-CAM": 3.11}, {"member": "Zn2SnO4 (P4_122)", "note": "None was found in r²SCAN. It isn't settled in HSE06 and DD-RSH-CAM."}, {"member": "MgZn3Se4 (P-43m)", "note": "It is (+2/0) in DD-RSH-CAM. None was found in r²SCAN and HSE06.", "DD-RSH-CAM": 3.31}, {"member": "Zn4SeS3 (P-43m)", "note": "It is (+2/0) in DD-RSH-CAM. None was found in r²SCAN and HSE06.", "DD-RSH-CAM": 3.69}, {"member": "MgZnSe2 (P-4m2)", "note": "It is (+2/0) in DD-RSH-CAM. None was found in r²SCAN+rVV10 and HSE06.", "DD-RSH-CAM": 3.53}, {"member": "ZnS (F-43m)", "note": "It is (+2/0) in DD-RSH-CAM. None was found in r²SCAN and HSE06.", "DD-RSH-CAM": 3.95}]}, {"quantity": "formation energy from the elements at 0 K, with the Fermi level in mid-gap, in eV", "methods_and_checks": ["The guest comes from its element at 0 K, and any atom that it replaces returns to its own, so no compound limits their chemical potentials. The Fermi level is in the middle of HSE06's gap, and each method has its own lowest charge there. The elements have r²SCAN's structures and magnetic orders in each method, but for weak moments and moves worth under 0.05 eV, and any change that r²SCAN found in a larger supercell is added in each. Unless it's noted otherwise, the r²SCAN and rev-vdW-DF2 values are VASP's, shifted by our DFT code's difference from it on single points in r²SCAN. The HSE06 value comes from the same code and supercells as its levels, with no dispersion forces. The rev-vdW-DF2 value comes from single points in VASP on r²SCAN's structures and spins, at each charge within 0.5 eV of the lowest in r²SCAN. HSE06's and rev-vdW-DF2's formation energies haven't been checked against measurements."], "members": [{"member": "ZnO (P6_3mc)", "r²SCAN": -2.52, "HSE06": -2.27, "rev-vdW-DF2": -2.55}, {"member": "ZnTe (F-43m)", "r²SCAN+rVV10": -1.32, "HSE06": -0.98, "rev-vdW-DF2": -1.07}, {"member": "ZnSe (F-43m)", "r²SCAN": -1.61, "HSE06": -1.33, "rev-vdW-DF2": -1.45}, {"member": "MgZn7Se8 (F-43m)", "r²SCAN": -1.77, "HSE06": -1.48, "rev-vdW-DF2": -1.55}, {"member": "Zn2SnO4 (P4_122)", "r²SCAN": -3.01, "rev-vdW-DF2": -2.94}, {"member": "MgZn3Se4 (P-43m)", "r²SCAN": -1.81, "HSE06": -1.54, "rev-vdW-DF2": -1.62}, {"member": "Zn4SeS3 (P-43m)", "r²SCAN": -1.62, "HSE06": -1.35, "rev-vdW-DF2": -1.5}, {"member": "MgZnSe2 (P-4m2)", "r²SCAN+rVV10": -1.98, "HSE06": -1.63, "rev-vdW-DF2": -1.72}, {"member": "ZnS (F-43m)", "r²SCAN": -1.57, "HSE06": -1.31, "rev-vdW-DF2": -1.5}], "agreement": {"margin": 0.1, "all methods": {"on_each_member's_sign": {"agree": 9, "disagree": 0}, "on_each_pair's_order": {"agree": 26, "disagree": 0, "too_close_to_tell": 8}}, "HSE06 against rev-vdW-DF2": {"on_each_member's_sign": {"agree": 8, "disagree": 0}, "on_each_pair's_order": {"agree": 20, "disagree": 0, "too_close_to_tell": 8}, "mean_difference": 0.134, "mean_absolute_difference_as_percent_of_the_mean_size": 8.3, "mean_absolute_difference_in_changes_between_members_as_percent_of_their_mean_size": 18.4}, "r²SCAN against rev-vdW-DF2": {"on_each_member's_sign": {"agree": 7, "disagree": 0}, "on_each_pair's_order": {"agree": 14, "disagree": 0, "too_close_to_tell": 7}, "mean_difference": -0.114, "mean_absolute_difference_as_percent_of_the_mean_size": 6.6, "mean_absolute_difference_in_changes_between_members_as_percent_of_their_mean_size": 16.1}, "r²SCAN+rVV10 against rev-vdW-DF2": {"on_each_member's_sign": {"agree": 2, "disagree": 0}, "on_each_pair's_order": {"agree": 1, "disagree": 0}, "mean_difference": -0.255, "mean_absolute_difference_as_percent_of_the_mean_size": 18.3, "mean_absolute_difference_in_changes_between_members_as_percent_of_their_mean_size": 1.5}}}]}